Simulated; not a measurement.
{"formula": "Sr2MnMoO6", "space_group": "I4/m", "property": "relaxed structure and formation energy", "method": {"name": "r²SCAN+U (U = 1.7 eV on Mn and 2.7 eV on Mo)", "program": "dft", "known_error": "On oxides and halides with a U in our tests, it missed measured formation enthalpies by 0.03 eV per atom and volumes by 1% on average. Its competing phases and elements may have used any of our builds. Put on one zero, their energies agreed within 0.13 meV per atom in nine of ten, but about one magnetic run in fifty ended in another state."}, "notes": ["The hull is built from a list of measured and predicted phases of these elements, in the same method. Most of those were relaxed by a learned potential and then loosely by DFT, which in a few left the potential's cell as it was.", "The energies of the metals with a U, and of O₂, F₂ and Cl₂, each have a shift that is fitted to measured formation enthalpies.", "A label such as O1 counts that element's sites, in the structure's order.", "The formation energy is relative to fcc Sr (ferromagnetic in r²SCAN, unlike the real metal; the moments lower that metal by about 8 meV per Sr atom), Mn's fitted energy, Mo's fitted energy and O₂'s fitted energy.", "Its gap is called direct or indirect in the zone of the magnetic cell, which is 4 times as large as the crystal's primitive cell and folds its bands.", "In our tests on oxides of divalent Mn or Ni, the gap in r²SCAN with a U was mostly too narrow, by up to 1.8 eV.", "r²SCAN+U can choose the wrong magnetic order, or give one to a crystal that really has none."], "caution": "Some of these results are doubtful; see the notes after them.", "structure": {"cell": {"a": 5.613, "c": 8.129}, "sites": [["Sr", "4d", 0, 0.5, 0.25], ["Mn", "2a", 0, 0, 0], ["Mo", "2b", 0, 0, 0.5], ["O", "4e", 0, 0, 0.2634], ["O", "8h", 0.2132, 0.3144, 0]], "relaxed_in": "r²SCAN+U (U = 1.7 eV on Mn and 2.7 eV on Mo)", "before_relaxation": {"source": "a calculated one from the Materials Project", "space_group": "P4/m", "cell": {"a": 5.625, "c": 8.265}, "sites": [["Sr", "4i", 0, 0.5, 0.2453], ["Mn", "1a", 0, 0, 0], ["Mn", "1d", 0.5, 0.5, 0.5], ["Mo", "1b", 0, 0, 0.5], ["Mo", "1c", 0.5, 0.5, 0], ["O", "2g", 0, 0, 0.2641], ["O", "2h", 0.5, 0.5, 0.2335], ["O", "4j", 0.2085, 0.2828, 0], ["O", "4k", 0.1818, 0.7056, 0.5]]}}, "values": {"formation_energy_eV_per_atom": -2.647, "energy_above_hull_meV_per_atom": 0, "band_gap_eV": 1.05, "gap_is_direct": false, "least_direct_gap_eV": 1.18, "density_g_per_cm3": 5.47, "volume_Å3_per_atom": 12.8, "magnetic_order": "antiferromagnetic", "kind_of_order_is_decided_in_this_method": true, "net_moment_μB_per_formula_unit": 0.0, "dimensions_of_bonding": 3, "is_polar": false, "nearest_neighbours_Å": {"Mo–O": 1.92, "Mn–O": 2.13, "Sr–O": 2.58}, "neighbours": {"Sr": "12 O (4 at 2.58, 4 at 2.81 and 4 at 3.14 Å) [distorted SrO₁₂ cuboctahedron]", "Mn": "6 O (4 at 2.13 and 2 at 2.14 Å) [MnO₆ octahedron]", "Mo": "6 O at 1.92 Å [MoO₆ octahedron]", "O1": "1 Mo at 1.92 Å, 1 Mn at 2.14 Å (Mo–O–Mn 180°) and 4 Sr at 2.81 Å", "O2": "1 Mo at 1.92 Å, 1 Mn at 2.13 Å (Mo–O–Mn 157°) and 4 Sr (2 at 2.58 and 2 at 3.14 Å)"}, "shortest_distances_of_other_pairs_Å": {"Sr–Mn": 3.46, "Sr–Mo": 3.46, "Sr–Sr": 3.97, "Mn–Mo": 3.97}, "lowest_mixture_of_other_formulas": [{"formula": "Sr2Mn2O5", "space_group": "Pbam", "share_of_atoms": 0.45, "formation_energy_eV_per_atom": -2.611, "structure_is_from": "the Materials Project"}, {"formula": "SrMoO4", "space_group": "I4_1/a", "share_of_atoms": 0.3, "formation_energy_eV_per_atom": -2.678, "structure_is_from": "the Materials Project"}, {"formula": "SrMoO3", "space_group": "P-1", "share_of_atoms": 0.25, "formation_energy_eV_per_atom": -2.637, "structure_is_from": "the Materials Project"}], "energy_above_that_mixture_meV_per_atom": -9}, "measured": ["Measured on Sr2MnMoO6 ((NH4)3FeF6 type, Fm-3m): density 5.516 g/cm³ (X-ray density).", "Measured on Sr2MnMoO6 (P21/c): volume 12.81 Å³/atom (diffraction)."], "notes_on_the_results": {"notes": ["DFT reaches this structure both by itself and after a learned potential has taken the relaxation's first steps. No distortion of lower symmetry was looked for, except any that an order of spins or orbitals brings, so the crystal may be unstable against one.", "The crystal's relaxation began in space group P4/m with 20 atoms in the primitive cell, and ended within 0.03 Å of the higher symmetry of space group I4/m.", "Through its 12 O, Sr shares faces with 6 Sr, 4 Mn and 4 Mo, and corners with 12 Sr. Through its 6 O, Mn shares faces with 8 Sr, and corners with 6 Mo. Through its 6 O, Mo shares faces with 8 Sr, and corners with 6 Mn.", "Another structure of this formula, a measured one (COD 1532956) in space group P2_1/c, lies 4 meV per atom below the crystal, which counts as a tie, and has nearly the same volume.", "The relaxed crystal is itself among the listed phases, one from the Materials Project, and the Materials Project or the COD lists a sample in that entry's space group, which needn't be the relaxed crystal's.", "Occupations of the d shells' natural orbitals, out of 1 for each spin, with U = 1.7 eV on Mn and 2.7 eV on Mo: Mn, majority 0.99 × 3, 0.98, 0.97 and minority 0.10 × 2, 0.04 × 3; Mo, majority 0.43, 0.42, 0.39, 0.38 × 2 and minority 0.42, 0.41, 0.39, 0.37 × 2."]}, "run_times": {"relaxation_and_ground_state": ["The learned potential PET-OMat, first guess at the structure, which DFT may not use (20 atoms): 8 s on 4 vCPUs (Intel Xeon).", "r²SCAN+U single point, 7 runs (20 atoms, spin-polarised): from 16 s to 24 s (both of those: 36 k-points) on 4 vCPUs (Intel Xeon), summing to 2.2 min.", "r²SCAN+U single point, 7 runs (spin-polarised): from 10 s (40 atoms, 32 k-points, light settings) to 88 s (40 atoms, 96 k-points) on 16 vCPUs, summing to 3.8 min.", "r²SCAN+U search for the lowest filling of the orbitals, 2 runs (20 atoms, 18 k-points, spin-polarised, light settings): 4.0 to 4.9 min each on 4 vCPUs (Intel Xeon).", "r²SCAN+U relaxation, 6 runs (spin-polarised): from 20 s (20 atoms, 150 k-points, 2 steps) to 95 s (40 atoms, 16 k-points, 8 steps) on 16 vCPUs (Intel Xeon), summing to 3.8 min.", "r²SCAN+U single point with band energies, 4 runs (40 atoms, 96 k-points, spin-polarised): from 31 s (bands at 6 k-points) to 78 s (bands at 54 k-points) on 16 vCPUs, summing to 3.6 min.", "Together these used 3.7 vCPU-hours."]}}